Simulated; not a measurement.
{"formula": "SrCl2", "space_group": "Fm-3m", "property": "a first look at the mean thermal expansion and, from orthorhombic up, each axis's", "method": {"name": "quasi-harmonic phonons in a learned potential, starting from the crystal as relaxed in r²SCAN+rVV10", "program": "the learned potential PET-OMat", "settings": {"potential": "PET-OMat"}, "run_in": "PET-OMat", "by_quantity": ["bulk modulus: PET-OMat, Reuss's bound at 300 K, on a structure that the potential relaxed and DFT didn't", "Grüneisen parameter, linear thermal expansion: PET-OMat, quasi-harmonic to first order, on a structure that the potential relaxed and DFT didn't, at 300 K", "heat capacity: PET-OMat, quasi-harmonic to first order, at constant pressure, on a structure that the potential relaxed and DFT didn't, at 300 K"], "in_general": "The potential, not DFT, relaxes the crystal, whose phonons are calculated with it pulled and pushed. Grüneisen's relation gives the expansion, at the volume of 0 K. A potential's phonons can change erratically with strain. Which axis expands most is often wrong. The potential gives the forces and stresses. Our own scripts relax the crystal and take its compliance and force constants by finite differences, phonopy interpolates those, and the scripts sum over the modes.", "caveats": ["This first-order formula was chosen here over the full quasi-harmonic one because it matched measured expansions better, and this crystal may have been among those compared."]}, "notes": ["Thermal expansion, quasi-harmonic to first order, in the learned potential PET-OMat, which learned PBE. The potential itself relaxed the crystal, to 29.14 Å³ per atom, and every value here is for that structure, which DFT didn't relax. The phonons are on a dense mesh, with the crystal pulled and pushed a little. It leaves out electrons, spins, defects, melting and other changes of phase, and any anharmonicity beyond the modes' shift with strain."], "values": {"mean_linear_thermal_expansion_at_300_K_by_a_learned_potential_in_10⁻⁶/K": 26.5, "mean_linear_thermal_expansion_from_300_to_1000_K_by_a_learned_potential_in_10⁻⁶/K": null, "mean_Grüneisen_parameter_at_300_K_by_a_learned_potential": 1.92, "thermal_pressure_coefficient_at_300_K_by_a_learned_potential_in_MPa/K": 2.62, "Reuss_bulk_modulus_at_300_K_by_a_learned_potential_in_GPa": "30.4 (and 33.9 at 0 K without vibrations)", "heat_capacity_at_constant_pressure_at_300_K_by_a_learned_potential_in_J/(K·mol_of_atoms)": 25.2, "thermal_expansion_along_a_at_300_K_by_a_learned_potential_in_10⁻⁶/K": 26.5, "thermal_expansion_along_b_at_300_K_by_a_learned_potential_in_10⁻⁶/K": 26.5, "thermal_expansion_along_c_at_300_K_by_a_learned_potential_in_10⁻⁶/K": 26.5}, "structure": {"cell": {"a": 6.95}, "sites": [["Sr", "4a", 0, 0, 0], ["Cl", "8c", 0.25, 0.25, 0.25]], "relaxed_in": "r²SCAN+rVV10", "starting_structure": "a measured one from the Crystallography Open Database"}, "notes_on_the_results": {"notes": ["At 300 K the mean linear coefficient is 26.5 × 10⁻⁶/K. The mean coefficient is 21.0 at 100 K, 25.5 at 200 K, 26.9 at 400 K, 27.0 at 500 K and 27.2 at 700 K. By 1000 K its mean length has changed by over 1.7%, beyond which this first-order theory isn't trusted. At face value, and if the crystal stays solid, it gives an average of 27.1 from 300 to 1000 K, which isn't counted as a result. The modes and the stiffness are kept as at 0 K, so a real crystal's coefficient usually rises further when hot.", "At 300 K the coefficient is the mean Grüneisen parameter, 1.92, times the heat capacity, 1.36 J/(K cm³), over three times the bulk modulus, 32.9 GPa by Reuss's bound, all at the volume that zero-point motion gives at 0 K. The first two multiply to the thermal pressure coefficient, by which the pressure rises at fixed volume: 2.62 MPa/K.", "The lowest third of the modes, at 74 cm⁻¹ on average and with 57% of their kinetic energy on Sr, have a Grüneisen parameter of 1.94, and add 9.1 × 10⁻⁶/K to the mean coefficient. For the middle third (126 cm⁻¹, 64% on Cl) those are 2.18 and 10.1, and for the highest (177 cm⁻¹, 93% on Cl) 1.62 and 7.3.", "Zero-point motion changes the static crystal's volume by +0.72%, and warming to 300 K by a further +1.83%. That takes the bulk modulus from the static crystal's 33.9 GPa to 30.4. The heat capacity at 300 K is 24.1 J/(K·mol of atoms) at constant volume, and 25.2 at constant pressure."]}, "run_times": {"this_calculation": ["The learned potential PET-OMat, relaxation (3 atoms): 8 s on 4 vCPUs (AMD EPYC).", "The learned potential PET-OMat, relaxation, and quasi-harmonic phonons in supercells (3-atom unit cell): 33 s on 4 vCPUs (AMD EPYC).", "Together these used 2.7 vCPU-minutes."]}}